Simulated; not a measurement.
{"formula": "Co3RhPd", "space_group": "Cmcm", "property": "band gap", "method": {"name": "HSE06, without phonons or spin–orbit coupling", "program": "dft", "known_error": "In our tests HSE06 closed several narrow gaps, of up to 0.3 eV, and an optical one of 0.75 eV. A zero can also be false where the real crystal has a lower symmetry."}, "notes": ["The remaining notes are on the crystal's structure and ground state.", "r²SCAN puts the magnetic metals Cr, Fe and Co too low in energy beside many of their compounds, so one that has been made can seem unstable, most of all where that element is among its competing phases.", "r²SCAN can give a metal moments that are too large, or that the real one lacks, and can choose the wrong order."], "caution": "The crystal's structure or ground state is in some doubt; see the notes after the results.", "structure": {"cell": {"a": 3.9, "b": 12.439, "c": 5.156}, "sites": [["Co", "4c", 0, 0.3815, 0.25], ["Co", "8f", 0, 0.202, 0.5115], ["Rh", "4c", 0, 0.6159, 0.25], ["Pd", "4a", 0, 0, 0]], "relaxed_in": "r²SCAN", "starting_structure": "a calculated one from the Alexandria database"}, "values": {"band_gap_eV": 0.0}, "ground_state": {"method": "r²SCAN", "program": "dft", "energy_above_hull_meV_per_atom": 77, "band_gap_eV": 0.0, "magnetic_order": "ferromagnetic"}, "notes_on_the_results": {"notes": ["Neither spin has a gap at the Fermi level in HSE06.", "The remaining notes are on the crystal's structure and ground state.", "The ground state leaves out spin–orbit coupling, which is strong on Rh, and can change or remove the moments, and with them the order and any gap."]}, "run_times": {"this_property": ["HSE06 single point with band energies (10 atoms, 144 k-points, bands at 13 k-points, spin-polarised): 87 s on 16 vCPUs (Intel Xeon).", "HSE06 single point (10 atoms, 144 k-points, spin-polarised): 91 s on 16 vCPUs (AMD EPYC).", "Together these used 47 vCPU-minutes."]}}